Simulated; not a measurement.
{"material": "amorphous SiO₂/largely crystalline HfO₂ with an oxide layer of 75% Ti and 25% Pr", "family": "dipole layers between amorphous silica and largely crystalline hafnia", "design": {"dopant": "Ti", "codopant": "Pr", "share": 25}, "added_cations_1e14_per_cm2": {"Pr": 1.81, "Ti": 5.44}, "method": "Learned potentials made this structure. NEP89 quenched the two films, and PET-MAD relaxed them, and then, with every mass set to 25 u, melted the middle of the stack at 5000 K, held it at 3200 K for 4.5 ps, cooled it to 1400 K in 9 ps and then to 100 K, and relaxed it. r²SCAN in our DFT code at 500 eV (PAW, Γ point, dipole correction) then relaxed it for up to 12 steps, towards 0.12 eV/Å. Atoms tagged 0 stayed where the potentials put them, and those tagged 2 moved as one body. The undoped stacks' and crystalline oxides' values were calculated beforehand in our DFT code, with the same PAW files. A threshold shift is the vacuum step of a blank, which is the same stack with a layer of HfO₂, less this stack's. The learned potential is poor for open 4f shells, so it melted La in place of Pr, and only the DFT relaxation tells the two apart. There Pr is trivalent, with its 4f electrons held in the core, so their levels are left out of the gap.", "check_against_measurements": "This method missed its check: for six elements, differences between mean shifts were 0.32 V off, where 0.25 was allowed and predicting no change gives 0.44. That supports a large change's direction, and not its size. The other quantities are unchecked. No measured shift was compared for Pr. Measured with Ti alone, in other stacks: about +0.25 V for 1 nm of its oxide (Maeng et al., Applied Physics Letters 96, 082905, 2010).", "limits": "There is no silicon channel, gate metal or fixed charge, and the layer was put at the interface by hand. The potentials have no explicit long-range electrostatics. PET-MAD's energies favour large dipoles more than r²SCAN's do, so it probably exaggerates differences between layers. The slab's free faces can set its gap. The melt's height is fixed by an assumed volume for each oxide, which the added thickness mostly repeats.", "note": "This is one small glass. Its step scatters from glass to glass by 0.6 to 1.2 V, depending on the layer, so only the mean of many is a prediction. A state's shares are as our DFT code divides it among the atoms, and another division would give other shares.", "caution": "Some of these results are doubtful; see the notes after them.", "zero_of_the_shifts": "The blank only adds HfO₂ to HfO₂, which should shift nothing, yet its vacuum step lies 0.26 ± 0.05 V from that of the stack with no layer, for an unknown cause. So the zero of these shifts is unsure by about that much, and those from the blank were mostly more negative than the measured ones. This layer's mean shift is negative from the blank and positive from the stack with no layer, so the calculation doesn't show which way it moves a threshold.", "threshold_shift_of_all_cells_V": {"mean": -0.144, "standard_error": 0.068, "cells": 127, "mean_from_the_stack_with_no_layer": 0.122}, "r2SCAN": {"vacuum_step_hafnia_less_silica_eV": -1.754, "slab_gap_eV": 3.115, "highest_filled_state_shares": {"O": 0.95, "Si": 0.03, "Hf": 0.0, "Pr": 0.01, "Ti": 0.01}, "lowest_empty_state_shares": {"O": 0.22, "Si": 0.0, "Hf": 0.05, "Pr": 0.0, "Ti": 0.72}, "threshold_shift_V": 1.207, "largest_force_left_eV_per_angstrom": 0.062, "dopants": {"Pr": {"effective_coordination_number": 4.4, "oxygen_bond_angstrom": 2.363, "share_of_its_oxygens_on_Si": 0.45, "share_of_its_oxygens_on_Hf": 0.55}, "Ti": {"effective_coordination_number": 4.61, "oxygen_bond_angstrom": 1.896, "share_of_its_oxygens_on_Si": 0.36, "share_of_its_oxygens_on_Hf": 0.64}}, "Si_O_Si_bridges": 41, "oxygens_on_one_Si": 14, "O_O_bonds": 0}, "structure_from_the_learned_potentials": {"cell_angstrom": [10.5, 10.5, 29.0], "elements": "O O Si Si O O O O O Si O O O Si Si Si O O Si O Si O O Si O Si O Si O O O O O O O Si Si O Si O Si Si Si O O O Si Si O Si O O O O Si O O Si O O O O O O Si O O O O O Si O Hf O O O O Hf Hf Hf O O O O O Hf O Hf O Hf O O O O Hf Hf O O Hf O O O Hf Hf Hf O O O O Hf O O Hf O O Hf Hf O O O O O O O O Hf O Hf O O O O Hf O O O Hf Hf O Hf O O Hf O Pr O O O O Ti O O O O Ti Ti Pr Ti O O O O Ti O O Ti O", "tags": "01011100010100111110101100111011011000000010000101000001101110110101001122121222111121212111222212121112122211222112112212211112111212212221121211111111111111111111111", "positions_angstrom": [[4.548, 9.423, 6.277], [9.962, 3.641, 9.213], [1.286, 8.733, 8.886], [0.786, 2.764, 9.658], [2.478, 2.809, 12.968], [3.131, 1.423, 10.706], [8.358, 1.677, 8.447], [8.595, 7.397, 7.741], [8.01, 4.345, 7.552], [4.696, 7.138, 10.052], [7.079, 8.586, 5.788], [0.467, 2.308, 11.186], [4.397, 6.359, 8.664], [4.321, 5.8, 7.168], [7.014, 9.428, 10.266], [3.138, 1.414, 12.332], [10.06, 10.091, 12.015], [8.076, 1.3, 12.778], [9.818, 5.982, 11.775], [0.946, 1.65, 8.429], [9.302, 7.505, 9.202], [2.76, 8.645, 8.199], [6.624, 0.562, 9.916], [5.864, 8.83, 16.498], [8.089, 6.135, 5.561], [7.242, 4.876, 6.208], [8.453, 8.852, 9.684], [3.598, 2.682, 9.793], [3.477, 5.403, 18.109], [6.336, 0.711, 5.305], [9.08, 3.517, 16.581], [3.199, 7.47, 10.647], [6.229, 2.314, 7.345], [5.73, 8.43, 9.943], [9.621, 4.456, 12.324], [0.662, 1.818, 6.819], [0.393, 9.435, 6.212], [3.767, 2.085, 8.279], [6.037, 2.273, 5.747], [2.039, 2.406, 6.243], [8.977, 3.139, 8.016], [6.831, 1.205, 8.345], [1.119, 9.721, 11.869], [0.237, 0.528, 5.912], [6.647, 10.227, 7.724], [4.456, 2.57, 5.606], [3.451, 2.866, 6.862], [8.578, 10.296, 12.657], [1.895, 8.942, 5.77], [2.286, 7.02, 11.939], [9.952, 2.892, 6.734], [6.951, 3.549, 5.236], [3.434, 4.455, 7.144], [9.718, 8.455, 5.618], [8.378, 7.651, 6.153], [4.957, 3.269, 10.391], [2.207, 3.594, 9.705], [3.227, 8.516, 6.625], [8.698, 9.355, 14.007], [0.958, 6.118, 11.606], [2.054, 0.262, 12.674], [3.613, 6.975, 6.297], [4.658, 1.303, 12.816], [5.374, 6.118, 11.132], [6.135, 9.835, 6.227], [9.084, 6.84, 12.993], [0.512, 7.299, 9.063], [9.058, 6.388, 10.381], [0.296, 9.447, 7.825], [5.799, 5.492, 6.602], [5.057, 6.094, 12.732], [1.359, 9.562, 10.266], [1.362, 0.092, 22.235], [5.197, 8.846, 21.755], [3.787, 3.535, 19.7], [10.494, 0.096, 23.707], [6.214, 7.073, 20.1], [9.199, 1.842, 23.335], [1.361, 7.092, 22.233], [9.199, 8.84, 23.337], [3.429, 6.337, 12.9], [9.105, 7.044, 19.535], [1.049, 0.17, 20.082], [5.958, 7.363, 13.331], [5.242, 7.095, 23.714], [9.332, 9.216, 16.01], [8.054, 0.092, 23.763], [5.088, 5.381, 19.553], [2.474, 1.842, 21.951], [10.14, 5.412, 19.689], [3.736, 2.194, 15.238], [6.224, 9.162, 18.081], [10.494, 7.095, 23.708], [8.054, 3.593, 23.762], [3.946, 8.841, 23.338], [6.61, 7.092, 22.24], [6.112, 3.191, 16.19], [10.447, 5.348, 21.75], [2.35, 7.121, 18.519], [7.722, 1.842, 21.951], [8.643, 1.551, 18.164], [7.549, 6.081, 15.085], [4.889, 1.837, 19.682], [1.362, 3.592, 22.234], [4.979, 8.747, 19.675], [8.053, 7.091, 23.764], [5.242, 0.094, 23.712], [7.723, 5.343, 21.95], [3.586, 1.697, 17.85], [2.313, 0.029, 18.517], [7.724, 8.842, 21.951], [5.242, 3.594, 23.714], [3.946, 5.342, 23.34], [10.393, 2.515, 14.348], [1.055, 3.569, 20.043], [3.947, 1.841, 23.34], [5.7, 5.384, 15.847], [1.261, 4.684, 13.942], [10.447, 8.847, 21.751], [5.196, 5.347, 21.756], [5.21, 10.284, 16.027], [10.494, 3.594, 23.706], [2.801, 3.593, 23.762], [3.481, 8.84, 18.137], [0.931, 5.436, 18.119], [10.098, 1.869, 19.646], [6.342, 3.53, 19.945], [6.611, 0.091, 22.24], [5.198, 7.356, 16.297], [9.026, 3.753, 19.357], [8.795, 9.314, 17.972], [2.802, 0.092, 23.762], [2.231, 3.718, 18.331], [10.447, 1.847, 21.749], [2.475, 8.843, 21.947], [6.334, 0.053, 20.16], [9.198, 5.342, 23.336], [6.61, 3.593, 22.24], [5.195, 1.848, 21.756], [7.409, 3.304, 17.959], [1.104, 7.128, 20.122], [2.801, 7.092, 23.761], [10.075, 8.779, 19.614], [2.474, 5.343, 21.949], [6.284, 2.645, 12.203], [8.976, 0.063, 20.089], [7.377, 9.455, 11.861], [7.308, 8.652, 15.739], [5.589, 4.793, 13.526], [2.69, 3.745, 14.784], [1.54, 3.44, 16.289], [10.208, 7.532, 15.817], [6.32, 5.132, 17.837], [1.007, 8.868, 18.161], [7.62, 7.573, 13.984], [0.507, 3.246, 12.81], [9.958, 5.421, 15.218], [10.42, 2.242, 16.202], [0.92, 1.822, 18.085], [3.77, 0.105, 19.913], [6.205, 1.563, 18.122], [3.765, 7.067, 19.925], [4.924, 1.619, 16.37], [10.297, 0.456, 16.021], [3.783, 4.946, 15.454], [7.631, 0.073, 18.755], [1.577, 8.324, 12.582]]}, "structure_after_r2SCAN": {"cell_angstrom": [10.5, 10.5, 29.0], "elements": "O O Si Si O O O O O Si O O O Si Si Si O O Si O Si O O Si O Si O Si O O O O O O O Si Si O Si O Si Si Si O O O Si Si O Si O O O O Si O O Si O O O O O O Si O O O O O Si O Hf O O O O Hf Hf Hf O O O O O Hf O Hf O Hf O O O O Hf Hf O O Hf O O O Hf Hf Hf O O O O Hf O O Hf O O Hf Hf O O O O O O O O Hf O Hf O O O O Hf O O O Hf Hf O Hf O O Hf O Pr O O O O Ti O O O O Ti Ti Pr Ti O O O O Ti O O Ti O", "tags": "01011100010100111110101100111011011000000010000101000001101110110101001122121222111121212111222212121112122211222112112212211112111212212221121211111111111111111111111", "positions_angstrom": [[4.548, 9.423, 6.277], [9.965, 3.65, 9.205], [1.286, 8.733, 8.886], [0.764, 2.739, 9.642], [2.296, 2.758, 12.87], [3.116, 1.353, 10.699], [8.358, 1.677, 8.447], [8.595, 7.397, 7.741], [8.01, 4.345, 7.552], [4.645, 7.143, 10.042], [7.079, 8.586, 5.788], [0.38, 2.161, 11.104], [4.397, 6.359, 8.664], [4.321, 5.8, 7.168], [6.976, 9.41, 10.238], [3.041, 1.36, 12.322], [9.967, 9.986, 12.072], [7.97, 1.147, 12.881], [9.736, 5.879, 11.732], [0.946, 1.65, 8.429], [9.294, 7.516, 9.198], [2.76, 8.645, 8.199], [6.604, 0.562, 9.915], [5.536, 8.569, 16.312], [8.089, 6.135, 5.561], [7.242, 4.876, 6.208], [8.428, 8.862, 9.663], [3.576, 2.633, 9.806], [2.896, 5.147, 17.961], [6.336, 0.711, 5.305], [8.672, 3.169, 16.449], [3.132, 7.438, 10.63], [6.229, 2.314, 7.345], [5.676, 8.429, 9.921], [9.475, 4.301, 12.088], [0.662, 1.818, 6.819], [0.393, 9.435, 6.212], [3.767, 2.085, 8.279], [6.037, 2.273, 5.747], [2.039, 2.406, 6.243], [8.977, 3.139, 8.016], [6.831, 1.205, 8.345], [1.03, 9.657, 11.874], [0.237, 0.528, 5.912], [6.647, 10.227, 7.724], [4.456, 2.57, 5.606], [3.451, 2.866, 6.862], [8.469, 10.148, 12.699], [1.895, 8.942, 5.77], [2.199, 6.948, 11.896], [9.952, 2.892, 6.734], [6.951, 3.549, 5.236], [3.434, 4.455, 7.144], [9.718, 8.455, 5.618], [8.378, 7.651, 6.153], [4.929, 3.216, 10.407], [2.185, 3.552, 9.758], [3.227, 8.516, 6.625], [8.548, 9.147, 14.012], [0.876, 6.026, 11.589], [1.972, 0.199, 12.668], [3.613, 6.975, 6.297], [4.531, 1.3, 12.898], [5.305, 6.08, 11.089], [6.135, 9.835, 6.227], [8.981, 6.606, 13.011], [0.512, 7.299, 9.063], [9.013, 6.398, 10.36], [0.296, 9.447, 7.825], [5.799, 5.492, 6.602], [4.943, 5.986, 12.66], [1.296, 9.554, 10.272], [0.732, -0.189, 22.07], [4.567, 8.565, 21.59], [3.208, 3.252, 19.553], [9.864, -0.185, 23.542], [5.612, 6.788, 19.929], [8.569, 1.56, 23.17], [0.732, 6.811, 22.068], [8.569, 8.559, 23.172], [3.329, 6.239, 12.852], [8.519, 6.786, 19.355], [0.442, -0.114, 19.894], [5.87, 7.197, 13.32], [4.612, 6.814, 23.549], [9.099, 8.979, 16.015], [7.424, -0.19, 23.598], [4.512, 5.098, 19.375], [1.844, 1.561, 21.786], [9.548, 5.159, 19.522], [3.199, 1.884, 15.173], [5.714, 8.872, 17.934], [9.865, 6.814, 23.543], [7.424, 3.311, 23.597], [3.317, 8.559, 23.174], [5.981, 6.811, 22.075], [5.71, 2.859, 16.005], [9.817, 5.067, 21.585], [1.771, 6.863, 18.345], [7.092, 1.561, 21.786], [8.104, 1.256, 18.049], [7.351, 5.784, 15.071], [4.316, 1.543, 19.497], [0.732, 3.311, 22.069], [4.395, 8.472, 19.487], [7.424, 6.81, 23.599], [4.613, -0.187, 23.547], [7.093, 5.062, 21.786], [3.094, 1.379, 17.698], [1.753, -0.227, 18.328], [7.095, 8.56, 21.786], [4.613, 3.313, 23.549], [3.316, 5.06, 23.175], [10.149, 2.315, 14.209], [0.454, 3.338, 19.911], [3.317, 1.56, 23.176], [5.41, 5.166, 15.678], [0.962, 4.53, 13.876], [9.818, 8.565, 21.586], [4.566, 5.066, 21.591], [4.871, 10.006, 15.823], [9.864, 3.312, 23.541], [2.172, 3.312, 23.597], [2.909, 8.566, 17.953], [0.319, 5.179, 17.919], [9.538, 1.606, 19.492], [5.751, 3.233, 19.785], [5.982, -0.19, 22.075], [4.878, 7.1, 16.081], [8.45, 3.492, 19.197], [8.291, 9.084, 17.87], [2.172, -0.19, 23.597], [1.669, 3.464, 18.222], [9.817, 1.566, 21.584], [1.846, 8.561, 21.782], [5.713, -0.222, 20.0], [8.568, 5.061, 23.171], [5.98, 3.311, 22.075], [4.566, 1.566, 21.591], [6.892, 2.991, 17.803], [0.511, 6.856, 19.949], [2.171, 6.811, 23.596], [9.501, 8.516, 19.469], [1.844, 5.061, 21.784], [6.22, 2.533, 12.202], [8.365, -0.207, 20.004], [7.294, 9.372, 11.83], [7.039, 8.418, 15.667], [5.432, 4.645, 13.427], [2.351, 3.531, 14.702], [1.102, 3.273, 16.185], [9.858, 7.262, 15.778], [5.794, 4.817, 17.689], [0.409, 8.616, 17.968], [7.517, 7.319, 14.015], [0.291, 3.11, 12.694], [9.708, 5.102, 15.309], [10.073, 1.996, 16.023], [0.424, 1.628, 17.985], [3.158, -0.184, 19.76], [5.676, 1.274, 17.966], [3.171, 6.806, 19.753], [4.502, 1.322, 16.184], [10.109, 0.193, 15.964], [3.505, 4.682, 15.326], [7.075, -0.204, 18.644], [1.497, 8.248, 12.55]]}, "notes_on_the_results": {"known_limit": "Where our DFT code holds a lanthanide's 4f shell in the core, it uses pslibrary's PAW files with an added f projector. That projector was set by agreement with VASP, so a repeat in VASP isn't wholly independent. "}, "run_times": ["melt and quench of 2 cells with the learned potential PET-MAD, 64 runs (167 atoms): 2,218 to 6,392 s each on 4 vCPUs (AMD EPYC, Intel Xeon).", "r²SCAN relaxation in our DFT code, 128 runs (167 atoms): 130 to 1,013 s each on 16 vCPUs (AMD EPYC, Intel Xeon).", "HSE06 single point in our DFT code, 4 runs (167 atoms): 500 to 757 s each on 16 vCPUs (AMD EPYC)."]}